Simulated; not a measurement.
{"material": "amorphous Sb₁₉Ge₁₇Ga₁₄S₅₀", "family": "chalcogenide glasses", "design": {"Ge": 17, "As": 0, "Sb": 19, "Si": 0, "Ga": 14, "chalcogens": {"S": 100}}, "nominal_atomic_percent": {"Sb": 19, "Ge": 17, "Ga": 14, "S": 50.0}, "method": "A learned potential (a NEP fitted to r²SCAN-D3) cooled 16 melts of about 400 atoms from 1400 K at 0.5 K/ps in LAMMPS. The melts were cooled under 0.1 GPa, which was then released. The densities and neighbours are the potential's, at 300 K, over the 16 that stayed amorphous. The mean coordination counts an atom's neighbours, which lie within 1.18 times the sum of the covalent radii. The neighbours are counted in the same way. The rest are means over small cells, which the potential quenched faster. r²SCAN-D3 in the DFT code relaxed the atoms without spin, in a cell whose volume the potential had set, and HSE06 was run on the result. A gap lies between a cell's highest filled and lowest empty levels at Γ. The gap without tail states leaves about four orbitals per hundred atoms out of each band. The formation energy is from the elements' crystals, with no correction. The quench is many orders of magnitude faster than any real melt's, and the glass has no hydrogen or pores, so a deposited film may be denser or lighter. This composition may crystallise or unmix when it is really melted. In tests r²SCAN-D3 lowered the potential's resting cells by 20 to 75 meV/atom, so the potential's structures are approximate.", "check_against_measurements": {"summary": "This method's density was compared with 44 bulk chalcogenide glasses. It was 5% low on average and 12% low at worst, and a change between any two was off by 4.4% (root mean square). Between like glasses of one series it did no better than keeping the volume of an atom constant. The error follows the composition, for a reason that is unchecked. Ge–As–Se glasses with at most 25% Ge and at least 60% Se were 6 to 10% too light and GeS₂ 12%, while selenides with 33 to 40% Ge were within 2%, glasses with Ga within about 3%, and tellurides 0 to 5% too light. The number density is the same quantity over the known mean mass, so it has the same errors. No deposited film was compared, and nor was any gap, formation energy or coordination number.", "properties": {"density": {"bar": "met", "least_change_taken_as_resolved": "13%"}, "number density": {"bar": "met", "least_change_taken_as_resolved": "13%"}}}, "density_g_per_cm3": {"mean": 3.993, "standard_error": 0.007}, "atoms_per_nm3": {"mean": 39.243, "standard_error": 0.068}, "mean_coordination": {"mean": 2.963, "standard_error": 0.005}, "formation_energy_ev_per_atom": {"mean": -0.329, "standard_error": 0.003}, "r2scan_gap_ev": {"mean": 0.868, "standard_error": 0.094}, "r2scan_gap_without_tail_states_ev": {"mean": 1.684, "standard_error": 0.024}, "hse06_gap_ev": {"mean": 1.191, "standard_error": 0.109}, "hse06_gap_without_tail_states_ev": {"mean": 2.093, "standard_error": 0.028}, "each_glass_density_g_per_cm3": [3.968, 4.055, 3.961, 3.999, 3.942, 4.034, 4.019, 4.003, 3.984, 4.008, 3.987, 3.97, 3.984, 3.991, 3.989, 3.992], "neighbours": {"Ga": {"Ga": {"number": 0.002, "distance_angstrom": 2.844}, "Ge": {"number": 0.02, "distance_angstrom": 2.483}, "Sb": {"number": 0.016, "distance_angstrom": 2.671}, "S": {"number": 3.961, "distance_angstrom": 2.31}}, "Ge": {"Ga": {"number": 0.017, "distance_angstrom": 2.483}, "Ge": {"number": 0.471, "distance_angstrom": 2.542}, "Sb": {"number": 0.704, "distance_angstrom": 2.746}, "S": {"number": 2.401, "distance_angstrom": 2.334}}, "Sb": {"Ga": {"number": 0.012, "distance_angstrom": 2.671}, "Ge": {"number": 0.63, "distance_angstrom": 2.746}, "Sb": {"number": 1.306, "distance_angstrom": 2.946}, "S": {"number": 1.21, "distance_angstrom": 2.557}}, "S": {"Ga": {"number": 1.109, "distance_angstrom": 2.31}, "Ge": {"number": 0.816, "distance_angstrom": 2.334}, "Sb": {"number": 0.46, "distance_angstrom": 2.557}}}, "small_cells": {"asked": 6, "relaxed": 6, "with_hse06": 6, "whose_relaxation_ended_early": 0, "with_crystalline_order": 0}, "run_times": ["a learned potential's quench at 0.5 K/ps in LAMMPS, 4 melts to a run, 4 runs (400 atoms): 8,213 to 8,351 s each on 4 vCPUs (AMD EPYC).", "a learned potential's quench of 6 small cells in LAMMPS (80 atoms): 334 s on 4 vCPUs (AMD EPYC).", "r²SCAN-D3 relaxation, 6 runs (78 to 80 atoms): 86 to 287 s each on 16 vCPUs (AMD EPYC, Intel Xeon).", "r²SCAN-D3 single point, 6 runs (78 to 80 atoms): 7 to 19 s each on 16 vCPUs (AMD EPYC, Intel Xeon).", "HSE06 single point, 6 runs (78 to 80 atoms): 17 to 60 s each on 16 vCPUs (AMD EPYC, Intel Xeon)."]}